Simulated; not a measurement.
{"formula": "Sr2Ca6RhAg", "space_group": "Fm-3m", "property": "magnetic ground state among collinear orders", "method": {"name": "r²SCAN", "program": "dft", "known_error": "On metals with no moment on V to Ni or in an f shell in our tests, it told rightly whether a magnet has a net moment or is an antiferromagnet in 4 of 7, gave moments to 7 of 18 that have no magnetic order, and made weak magnets' moments several times too large. Its competing phases and elements may have used any of our builds. Put on one zero, their energies agreed within 0.13 meV per atom in nine of ten, but about one magnetic run in fifty ended in another state."}, "notes": ["The moments are spins alone, and a site's is that within a sphere whose radius is about 0.4 of its atom's shortest bond."], "caution": "Some of these results are doubtful; see the notes after them.", "structure": {"cell": {"a": 11.595}, "sites": [["Sr", "8c", 0.25, 0.25, 0.25], ["Ca", "24e", 0.2396, 0, 0], ["Rh", "4a", 0, 0, 0], ["Ag", "4b", 0.5, 0.5, 0.5]], "relaxed_in": "r²SCAN", "starting_structure": "a calculated one from the Alexandria database"}, "values": {"magnetic_order": "ferromagnetic", "kind_of_order_is_decided_in_this_method": false, "net_moment_μB_per_formula_unit": 0.83, "magnetisation_T": 0.025, "site_moments_μB": {"Sr": 0.1, "Rh": 0.15}, "spin_polarisation_at_fermi_level_percent": -34, "list_of_orders": [{"order": "parallel spins", "energy_meV_per_magnetic_atom": 0}, {"order": "no moments", "energy_meV_per_magnetic_atom": 4.7}]}, "ground_state": {"method": "r²SCAN", "program": "dft", "energy_above_hull_meV_per_atom": 24}, "notes_on_the_results": {"notes": ["By their coarse meshes of k-points, the list's energies can be several meV off.", "The polarisation is averaged over about 0.1 eV, and is negative since it favours the minority spin.", "The magnetic order is undecided, since no order with opposed spins was tried. The values are for parallel spins. DFT often gives a metal weak moments that the real one lacks, so this one's may not be real.", "This is the lowest state found from two collinear starts. The list's distances and energies, per Rh, are from rougher runs with fewer k-points, on the structure relaxed from parallel spins. With the two compared states relaxed and with the full k-points, the best other state lies 52 meV per Rh higher. Most of the moment lies outside the spheres of the atoms that count as magnetic, so these energies aren't couplings between those atoms' spins."]}}